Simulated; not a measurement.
{"formula": "Ca2PdCu3Sb4", "space_group": "P-4m2", "property": "Bader charges", "method": {"name": "r²SCAN, with Bader's analysis of the density", "program": "our DFT code", "known_error": "In our tests on over 100 crystals, our DFT code's and VASP's mean charges of an element differed by 0.01 e in the median, and by about 0.3 e at most, in perchlorates, where our DFT code's match a calculation with all the electrons."}, "notes": ["Sites are numbered by element in the order of the structure's list, and are given only where an element's atoms differ by 0.05 e or more.", "A Bader charge is not an oxidation state: in a salt it's usually smaller, and in an alloy it also counts how the atoms share the space.", "Our own script averages the atoms' charges, and gives any maximum of the density on a bond between two like atoms of a non-metal or metalloid to those atoms.", "Electrons between the atoms, as in an electride, count as an atom's unless the density has a maximum there.", "The values leave out spin–orbit coupling."], "values": {"mean_charges_e": {"Ca": 1.45, "Pd": -0.66, "Cu": -0.17, "Sb": -0.43}, "charges_of_unlike_sites_e": {"Cu1": -0.05, "Cu2": -0.23, "Sb1": -0.31, "Sb2": -0.31, "Sb3": -0.55}, "mean_basin_volumes_Å3": {"Ca": 15.2, "Pd": 21.8, "Cu": 16.8, "Sb": 28.8}}, "structure": {"cell": {"a": 4.492, "c": 10.805}, "sites": [["Ca", "2g", 0, 0.5, 0.2302], ["Pd", "1a", 0, 0, 0], ["Cu", "1b", 0.5, 0.5, 0], ["Cu", "2g", 0, 0.5, 0.6342], ["Sb", "1c", 0.5, 0.5, 0.5], ["Sb", "1d", 0, 0, 0.5], ["Sb", "2g", 0, 0.5, 0.8664]], "relaxed_in": "r²SCAN", "starting_structure": "a calculated one from the Alexandria database"}, "ground_state": {"method": "r²SCAN", "program": "our DFT code", "energy_above_hull_meV_per_atom": 82, "magnetic_order": "none"}, "run_times": {"this_property": ["Our DFT code, r²SCAN single point with Bader charges (10 atoms, 384 k-points): 29 s on 4 vCPUs (AMD EPYC)."]}}